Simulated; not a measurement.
{"series": "Ions by the loss of Me from HfMeₙ, in the gas", "what_changes": "the number of Me ligands, n", "about": "These values are gathered from the members' own records, and the series may have further members that aren't given here. A pair of members is compared in the methods that have both. The methods disagree on it if two put it in opposite orders, each by more than any stated margin, and it's otherwise too close to tell if one is within that margin. Signs are counted likewise. A percentage is null where the mean size is within the margin. Agreement between methods doesn't show that they're right.", "quantities": [{"quantity": "the threshold at 0 K of dissociative attachment, with the electron on what is lost, in eV", "methods_and_checks": ["A threshold is the least energy that an electron has to bring for the parts at rest, with no barrier or resonance calculated, and a negative one means that the step gives out energy. Single points in PySCF, in a triple-zeta basis with diffuse functions (quadruple zeta for CCSD(T)), on ωB97X-D3(BJ) structures, with a shared spin–orbit shift and, unless the value is vertical, zero-point energy. A member may never have been made. Each ion has the lowest form that any start reached. Other isomers weren't searched for, and may lie lower. Thresholds of attachment aren't checked against measurements."], "members": [{"member": "e⁻ + HfMe → Hf + CH3⁻", "note": "One determinant may give only part of the spin–orbit lowering of the free Hf, so thresholds that produce it may be too high.", "ωB97M-V": 2.92, "PBE0-D3(BJ)": 3.03, "r²SCAN-D4": 3.02, "B2GP-PLYP-D3(BJ)": 2.98, "CCSD(T)": 2.91}, {"member": "e⁻ + HfMe2 → HfMe + CH3⁻", "ωB97M-V": 2.98, "PBE0-D3(BJ)": 3.14, "r²SCAN-D4": 3.14, "B2GP-PLYP-D3(BJ)": 3.07, "CCSD(T)": 2.99}, {"member": "e⁻ + HfMe3 → HfMe2 + CH3⁻", "ωB97M-V": 3.0, "PBE0-D3(BJ)": 3.21, "r²SCAN-D4": 3.24, "B2GP-PLYP-D3(BJ)": 3.1, "CCSD(T)": 2.87}, {"member": "e⁻ + HfMe4 → HfMe3 + CH3⁻", "ωB97M-V": 3.53, "PBE0-D3(BJ)": 3.5, "r²SCAN-D4": 3.44, "B2GP-PLYP-D3(BJ)": 3.55, "CCSD(T)": 3.45}], "agreement": {"margin": 0.05, "all methods": {"on_each_member's_sign": {"agree": 4, "disagree": 0}, "on_each_pair's_order": {"agree": 4, "disagree": 1, "too_close_to_tell": 1}}, "PBE0-D3(BJ) against ωB97M-V": {"on_each_member's_sign": {"agree": 4, "disagree": 0}, "on_each_pair's_order": {"agree": 5, "disagree": 0, "too_close_to_tell": 1}, "mean_difference": 0.113, "mean_absolute_difference_as_percent_of_the_mean_size": 4.1, "mean_absolute_difference_in_changes_between_members_as_percent_of_their_mean_size": 41.6}, "r²SCAN-D4 against ωB97M-V": {"on_each_member's_sign": {"agree": 4, "disagree": 0}, "on_each_pair's_order": {"agree": 5, "disagree": 0, "too_close_to_tell": 1}, "mean_difference": 0.103, "mean_absolute_difference_as_percent_of_the_mean_size": 4.7, "mean_absolute_difference_in_changes_between_members_as_percent_of_their_mean_size": 56.8}, "B2GP-PLYP-D3(BJ) against ωB97M-V": {"on_each_member's_sign": {"agree": 4, "disagree": 0}, "on_each_pair's_order": {"agree": 5, "disagree": 0, "too_close_to_tell": 1}, "mean_difference": 0.0675, "mean_absolute_difference_as_percent_of_the_mean_size": 2.2, "mean_absolute_difference_in_changes_between_members_as_percent_of_their_mean_size": 14.6}, "CCSD(T) against ωB97M-V": {"on_each_member's_sign": {"agree": 4, "disagree": 0}, "on_each_pair's_order": {"agree": 4, "disagree": 0, "too_close_to_tell": 2}, "mean_difference": -0.0525, "mean_absolute_difference_as_percent_of_the_mean_size": 1.9, "mean_absolute_difference_in_changes_between_members_as_percent_of_their_mean_size": 26.5}}}, {"quantity": "the threshold at 0 K of dissociative ionisation, in eV", "methods_and_checks": ["A threshold is the least energy that an electron has to bring for the parts at rest, with no barrier or resonance calculated, and a negative one means that the step gives out energy. Single points in PySCF, in a triple-zeta basis with diffuse functions (quadruple zeta for CCSD(T)), on ωB97X-D3(BJ) structures, with a shared spin–orbit shift and, unless the value is vertical, zero-point energy. A member may never have been made. Each ion has the lowest form that any start reached. Other isomers weren't searched for, and may lie lower. The check that follows covers only the members that are marked as within it. On 16 measured thresholds of dissociative ionisation (of halomethanes, three hydrides and three carbonyls), ωB97M-V is off by a mean of 0.25 eV (2.1%), which passes the limit of 3% that was set beforehand, as do its trends."], "members": [{"member": "e⁻ + HfMe → Hf⁺ + CH3 + 2 e⁻", "note": "In ωB97M-V, Hf⁺ is a mixture of spins (⟨S²⟩ is 0.91, against 0.75 for a pure doublet), and no energy is corrected for that. One determinant may give only part of the spin–orbit lowering of the free Hf⁺, so thresholds that produce it may be too high.", "ωB97M-V": 9.43, "PBE0-D3(BJ)": 9.53, "r²SCAN-D4": 9.44, "B2GP-PLYP-D3(BJ)": 9.43, "CCSD(T)": 9.4}, {"member": "e⁻ + HfMe2 → HfMe⁺ + CH3 + 2 e⁻", "note": "In ωB97M-V, HfMe⁺ is a mixture of spins (⟨S²⟩ is 0.33, against 0.00 for a pure singlet), and no energy is corrected for that.", "ωB97M-V": 9.4, "PBE0-D3(BJ)": 9.41, "r²SCAN-D4": 9.31, "B2GP-PLYP-D3(BJ)": 9.4, "CCSD(T)": 9.51}, {"member": "e⁻ + HfMe3 → HfMe2⁺ + CH3 + 2 e⁻", "ωB97M-V": 9.5, "PBE0-D3(BJ)": 9.4, "r²SCAN-D4": 9.34, "B2GP-PLYP-D3(BJ)": 9.38, "CCSD(T)": 9.52}, {"member": "e⁻ + HfMe4 → HfMe3⁺ + CH3 + 2 e⁻", "ωB97M-V": 9.77, "PBE0-D3(BJ)": 9.6, "r²SCAN-D4": 9.5, "B2GP-PLYP-D3(BJ)": 9.68, "CCSD(T)": 9.77}], "agreement": {"margin": 0.05, "all methods": {"on_each_member's_sign": {"agree": 4, "disagree": 0}, "on_each_pair's_order": {"agree": 3, "disagree": 2, "too_close_to_tell": 1}}, "PBE0-D3(BJ) against ωB97M-V": {"on_each_member's_sign": {"agree": 4, "disagree": 0}, "on_each_pair's_order": {"agree": 3, "disagree": 1, "too_close_to_tell": 2}, "mean_difference": -0.04, "mean_absolute_difference_as_percent_of_the_mean_size": 1.0, "mean_absolute_difference_in_changes_between_members_as_percent_of_their_mean_size": 78.0}, "r²SCAN-D4 against ωB97M-V": {"on_each_member's_sign": {"agree": 4, "disagree": 0}, "on_each_pair's_order": {"agree": 3, "disagree": 1, "too_close_to_tell": 2}, "mean_difference": -0.127, "mean_absolute_difference_as_percent_of_the_mean_size": 1.4, "mean_absolute_difference_in_changes_between_members_as_percent_of_their_mean_size": 77.1}, "B2GP-PLYP-D3(BJ) against ωB97M-V": {"on_each_member's_sign": {"agree": 4, "disagree": 0}, "on_each_pair's_order": {"agree": 3, "disagree": 0, "too_close_to_tell": 3}, "mean_difference": -0.0525, "mean_absolute_difference_as_percent_of_the_mean_size": 0.6, "mean_absolute_difference_in_changes_between_members_as_percent_of_their_mean_size": 38.1}, "CCSD(T) against ωB97M-V": {"on_each_member's_sign": {"agree": 4, "disagree": 0}, "on_each_pair's_order": {"agree": 4, "disagree": 0, "too_close_to_tell": 2}, "mean_difference": 0.025, "mean_absolute_difference_as_percent_of_the_mean_size": 0.4, "mean_absolute_difference_in_changes_between_members_as_percent_of_their_mean_size": 37.3}}}, {"quantity": "the threshold at 0 K of dissociative attachment, with the electron on what remains, in eV", "methods_and_checks": ["A threshold is the least energy that an electron has to bring for the parts at rest, with no barrier or resonance calculated, and a negative one means that the step gives out energy. Single points in PySCF, in a triple-zeta basis with diffuse functions (quadruple zeta for CCSD(T)), on ωB97X-D3(BJ) structures, with a shared spin–orbit shift and, unless the value is vertical, zero-point energy. A member may never have been made. Each ion has the lowest form that any start reached. Other isomers weren't searched for, and may lie lower. Thresholds of attachment aren't checked against measurements."], "members": [{"member": "e⁻ + HfMe2 → HfMe⁻ + CH3", "ωB97M-V": 3.05, "PBE0-D3(BJ)": 2.85, "r²SCAN-D4": 2.72, "B2GP-PLYP-D3(BJ)": 2.99, "CCSD(T)": 2.93}, {"member": "e⁻ + HfMe3 → HfMe2⁻ + CH3", "ωB97M-V": 2.74, "PBE0-D3(BJ)": 2.74, "r²SCAN-D4": 2.69, "B2GP-PLYP-D3(BJ)": 2.7, "CCSD(T)": 2.53}, {"member": "e⁻ + HfMe4 → HfMe3⁻ + CH3", "ωB97M-V": 3.16, "PBE0-D3(BJ)": 3.05, "r²SCAN-D4": 2.96, "B2GP-PLYP-D3(BJ)": 2.97, "CCSD(T)": 2.82}], "agreement": {"margin": 0.05, "all methods": {"on_each_member's_sign": {"agree": 3, "disagree": 0}, "on_each_pair's_order": {"agree": 1, "disagree": 1, "too_close_to_tell": 1}}, "PBE0-D3(BJ) against ωB97M-V": {"on_each_member's_sign": {"agree": 3, "disagree": 0}, "on_each_pair's_order": {"agree": 3, "disagree": 0}, "mean_difference": -0.103, "mean_absolute_difference_as_percent_of_the_mean_size": 3.5, "mean_absolute_difference_in_changes_between_members_as_percent_of_their_mean_size": 47.6}, "r²SCAN-D4 against ωB97M-V": {"on_each_member's_sign": {"agree": 3, "disagree": 0}, "on_each_pair's_order": {"agree": 2, "disagree": 0, "too_close_to_tell": 1}, "mean_difference": -0.193, "mean_absolute_difference_as_percent_of_the_mean_size": 6.5, "mean_absolute_difference_in_changes_between_members_as_percent_of_their_mean_size": 66.7}, "B2GP-PLYP-D3(BJ) against ωB97M-V": {"on_each_member's_sign": {"agree": 3, "disagree": 0}, "on_each_pair's_order": {"agree": 2, "disagree": 0, "too_close_to_tell": 1}, "mean_difference": -0.0967, "mean_absolute_difference_as_percent_of_the_mean_size": 3.2, "mean_absolute_difference_in_changes_between_members_as_percent_of_their_mean_size": 35.7}, "CCSD(T) against ωB97M-V": {"on_each_member's_sign": {"agree": 3, "disagree": 0}, "on_each_pair's_order": {"agree": 2, "disagree": 1}, "mean_difference": -0.223, "mean_absolute_difference_as_percent_of_the_mean_size": 7.5, "mean_absolute_difference_in_changes_between_members_as_percent_of_their_mean_size": 52.4}}}]}